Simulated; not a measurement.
{"material": "amorphous Hf₈₁Si₁₉ oxynitride with 32% N", "family": "amorphous high-κ oxides", "design": {"base": "Hf", "second": "Si", "second_percent": 19, "third": null, "third_percent": 0, "fourth": null, "fourth_percent": 0, "nitrogen": 32}, "nominal_atomic_percent": {"Hf": 29.73, "N": 20.25, "O": 43.04, "Si": 6.97}, "method": "One cell of this glass, which learned potentials quenched from the melt and DFT then relaxed. One cell's values scatter about the glass's. Springs kept the hot anions from pairing. So fast a quench leaves more disorder than a real glass has, and the composition may really crystallise or unmix. VASP then calculated the cells in r²SCAN+rVV10 at one k-point, without spin. A cell counts as relaxed if no force is over 0.15 eV/Å. A learned potential proposes how the ions follow a strain or a field, and directions in which it slides are pinned. That can leave one cell's modulus a fifth too high. The moduli are Voigt's averages, an upper bound. Neighbours are counted within 1.32 times the cation's usual distance to its three nearest anions, and their means are over the cations. The mean bond length averages each kind of bond's median. The formation energy is from the elements' crystals and molecules, whose runs had their own cutoff and k-meshes, with no correction. The electrons' responses are plain r²SCAN's. The spectrum is of independent electrons on a finer mesh, with the empty bands raised by HSE06's shift. Tauc's line is fitted where α is 30,000 to 200,000 per cm, and no gap is given where it ends well below the cells' lowest transitions. The index is at 633 nm, from ε∞ in a finite field, with that spectrum's dispersion.", "check_against_measurements": {"summary": "Against measurements on dense films and bulk glasses of oxides and oxynitrides, this method's mean error, and its root-mean-square error in a change, were: density 1% low and 5% (45 cases); Young's modulus 18% low and 21% (29 cases); index 1% high and 3% (34 cases); dielectric constant κ 3% low and 37% (76 cases); Tauc gap 13% low and 23% (31 cases, and 1 with no value). Over amorphous materials of all sorts, they were 1% high and 2% for 50 bond lengths, and 1% high and 13% for 53 coordination numbers. No formation energy or thermal conductivity was compared.", "properties": {"density": {"bar": "met", "least_change_taken_as_resolved": "12%"}, "Young's modulus": {"bar": "missed, with an error in a change of 21% (23% among films), against a bar of 11% and 64% for predicting no change", "least_change_taken_as_resolved": "26%"}, "refractive index": {"bar": "missed, with an error in a change of 4.1% among films, against a bar of 3.5% and 19% for predicting no change", "least_change_taken_as_resolved": "7%"}, "dielectric constant κ": {"bar": "missed, with an error in a change of 37% (45% among films), against a bar of 15% and 90% for predicting no change", "least_change_taken_as_resolved": "57%"}, "Tauc gap": {"bar": "missed, with an error in a change of 23%, against a bar of 9% and 39% for predicting no change", "least_change_taken_as_resolved": "26%"}, "mean bond length": {"bar": "missed, with an error in a change of 2.7% among films, against a bar of 2% and 22% for predicting no change", "least_change_taken_as_resolved": "4%"}, "mean coordination number": {"bar": "missed, with an error in a change of 13% (15% among films), against a bar of 10% and 69% for predicting no change", "least_change_taken_as_resolved": "17%"}}}, "atoms_in_the_cell": {"Hf": 29, "N": 20, "O": 42, "Si": 7}, "density_g_per_cm3": 8.599, "youngs_modulus_gpa": 166.44, "mean_coordination": 5.722, "mean_bond_length_angstrom": 2.086, "formation_energy_ev_per_atom": -2.866, "static_dielectric_constant": 17.58, "refractive_index": 2.228, "tauc_gap_ev": 3.782, "bulk_modulus_gpa": 138.616, "shear_modulus_gpa": 64.021, "electronic_dielectric_constant": 4.744, "hse06_gap_between_levels_at_gamma_ev": 3.777, "failures": [], "structure_from_the_learned_potential": {"cubic_cell_side_angstrom": 10.726, "positions_angstrom": {"Hf": [[4.69, 10.235, 1.009], [8.258, 1.774, 5.692], [7.415, 7.939, 1.618], [1.099, 5.211, 0.473], [6.735, 4.873, 7.456], [4.411, 6.4, 1.571], [6.062, 2.863, 1.295], [0.305, 0.437, 10.523], [1.707, 6.655, 3.741], [10.369, 8.77, 2.893], [6.166, 0.658, 3.705], [9.655, 5.373, 2.616], [2.347, 10.522, 3.366], [4.363, 7.228, 6.59], [5.467, 1.674, 9.057], [1.284, 8.411, 6.284], [0.867, 3.061, 8.156], [0.892, 0.881, 5.885], [5.03, 4.545, 3.976], [9.129, 3.176, 10.426], [2.99, 10.453, 8.331], [7.564, 6.251, 4.753], [10.064, 1.252, 2.96], [4.04, 4.645, 9.402], [2.107, 3.474, 3.666], [2.279, 7.859, 10.029], [9.819, 5.898, 8.344], [5.378, 8.04, 9.62], [7.921, 10.714, 10.597]], "N": [[9.554, 9.953, 9.618], [1.296, 1.576, 3.763], [3.194, 8.28, 8.212], [10.331, 4.551, 6.993], [6.114, 6.482, 0.134], [6.037, 8.697, 7.508], [6.576, 9.193, 0.078], [6.078, 6.927, 3.111], [8.083, 4.945, 9.254], [0.522, 4.883, 4.154], [0.555, 6.513, 1.969], [3.046, 5.831, 0.051], [4.396, 2.859, 10.646], [5.697, 5.664, 5.683], [3.349, 5.624, 3.274], [6.664, 0.351, 5.678], [3.981, 8.301, 0.55], [4.309, 0.115, 9.838], [2.166, 10.041, 5.414], [8.08, 6.553, 6.925]], "O": [[8.614, 9.312, 7.125], [7.591, 4.139, 0.938], [1.695, 9.812, 9.925], [0.498, 10.014, 7.389], [5.225, 4.574, 1.899], [6.263, 0.8, 1.484], [6.944, 0.346, 8.47], [1.926, 1.334, 7.663], [2.53, 6.871, 5.814], [1.716, 2.014, 10.233], [10.509, 7.797, 7.807], [4.671, 0.507, 7.36], [7.215, 8.299, 5.166], [0.633, 6.691, 9.859], [4.326, 10.554, 3.22], [5.843, 2.642, 3.338], [8.626, 6.405, 0.841], [1.247, 3.001, 5.966], [2.461, 4.193, 8.464], [6.491, 9.399, 2.997], [9.741, 2.839, 4.626], [10.204, 10.351, 4.134], [7.184, 2.073, 10.222], [2.258, 3.438, 1.595], [10.147, 1.926, 9.255], [7.493, 3.404, 6.453], [10.221, 3.908, 1.34], [8.844, 7.282, 3.258], [5.366, 3.521, 8.223], [8.135, 1.252, 3.619], [5.08, 6.173, 8.34], [9.323, 1.362, 0.914], [9.812, 1.265, 6.703], [8.093, 4.722, 3.735], [0.195, 7.811, 4.77], [10.687, 4.349, 9.629], [0.5, 10.595, 1.778], [3.108, 0.894, 1.439], [3.717, 3.303, 4.698], [4.634, 8.441, 5.01], [8.85, 9.377, 1.581], [1.78, 8.634, 2.914]], "Si": [[5.911, 8.322, 4.077], [2.9, 2.272, 0.599], [7.53, 8.16, 6.811], [9.911, 9.339, 8.112], [7.5, 5.527, 0.013], [6.121, 10.451, 7.147], [10.678, 3.936, 5.464]]}}, "structure_relaxed_by_dft": {"cubic_cell_side_angstrom": 10.689, "positions_angstrom": {"Hf": [[4.69, 10.169, 1.003], [8.342, 1.724, 5.681], [7.444, 7.884, 1.601], [1.23, 4.998, 0.388], [6.72, 4.817, 7.415], [4.385, 6.389, 1.562], [5.98, 2.853, 1.241], [0.234, 0.354, 10.568], [1.655, 6.69, 3.662], [10.191, 9.0, 3.141], [6.171, 0.674, 3.661], [9.652, 5.296, 2.563], [2.325, 10.523, 3.261], [4.393, 7.176, 6.517], [5.4, 1.66, 8.96], [1.335, 8.39, 6.306], [0.687, 2.912, 8.135], [0.935, 0.932, 5.768], [5.105, 4.57, 3.934], [9.02, 3.08, 10.46], [2.932, 10.431, 8.325], [7.656, 6.238, 4.755], [10.0, 1.574, 2.875], [3.959, 4.584, 9.264], [2.142, 3.535, 3.766], [2.232, 7.783, 9.976], [9.797, 5.866, 8.381], [5.347, 7.982, 9.57], [7.812, 10.682, 10.477]], "N": [[9.501, 9.823, 9.623], [1.372, 1.626, 3.718], [3.184, 8.249, 8.18], [10.277, 4.502, 7.038], [6.139, 6.499, 0.145], [6.044, 8.653, 7.469], [6.525, 9.154, 0.091], [6.121, 6.9, 3.101], [8.007, 4.886, 9.208], [0.475, 4.976, 4.185], [0.68, 6.206, 1.86], [3.105, 5.809, 10.682], [4.321, 2.841, 10.544], [5.759, 5.683, 5.65], [3.363, 5.668, 3.29], [6.696, 0.357, 5.643], [3.947, 8.262, 0.519], [4.267, 0.134, 9.802], [2.149, 10.009, 5.321], [8.111, 6.534, 6.929]], "O": [[8.635, 9.312, 7.071], [7.545, 4.116, 0.96], [1.653, 9.744, 9.924], [0.511, 10.028, 7.365], [5.19, 4.574, 1.849], [6.26, 0.79, 1.44], [6.922, 0.327, 8.435], [1.957, 1.372, 7.604], [2.554, 6.862, 5.761], [1.613, 1.958, 10.254], [10.518, 7.772, 7.799], [4.645, 0.455, 7.309], [7.268, 8.28, 5.141], [0.674, 6.527, 9.752], [4.331, 10.466, 3.153], [5.74, 2.617, 3.257], [8.66, 6.327, 0.822], [1.316, 3.091, 5.867], [2.269, 4.127, 8.566], [6.547, 9.388, 2.992], [9.748, 2.884, 4.615], [10.071, 10.63, 4.337], [7.079, 2.095, 10.14], [2.289, 3.428, 1.607], [10.019, 1.799, 9.3], [7.489, 3.329, 6.402], [10.107, 3.529, 1.579], [8.897, 7.228, 3.256], [5.293, 3.488, 8.096], [8.09, 1.384, 3.566], [5.077, 6.127, 8.282], [9.152, 1.26, 0.903], [9.952, 1.565, 6.81], [8.028, 4.69, 3.69], [0.185, 7.851, 4.809], [10.531, 4.225, 9.693], [0.423, 0.012, 1.907], [3.092, 0.875, 1.43], [3.784, 3.381, 4.734], [4.678, 8.436, 4.984], [8.844, 9.33, 1.638], [1.554, 8.65, 2.816]], "Si": [[5.959, 8.3, 4.055], [2.859, 2.243, 0.589], [7.553, 8.136, 6.796], [9.912, 9.304, 8.095], [7.475, 5.495, 0.002], [6.11, 10.394, 7.085], [10.66, 4.002, 5.486]]}}, "run_times": ["melt and quench on the learned potential PET-MAD-S 1.6 (with VASP's single points, to correct its pressure), 5 runs (98 to 101 atoms): 6,953 to 9,552 s each on 4 vCPUs (AMD EPYC).", "r²SCAN+rVV10 relaxation in VASP, 6 runs (98 to 101 atoms): 409 to 880 s each on 16 vCPUs (AMD EPYC, Intel Xeon).", "r²SCAN response to a field in VASP, 4 runs (98 to 101 atoms): 1,758 to 2,720 s each on 16 vCPUs (AMD EPYC).", "r²SCAN+rVV10 force constants in VASP, 4 runs (98 to 101 atoms): 517 to 748 s each on 16 vCPUs (AMD EPYC).", "r²SCAN+rVV10 elastic constants in VASP, 6 runs (98 to 101 atoms): 952 to 1,562 s each on 16 vCPUs (AMD EPYC, Intel Xeon).", "HSE06 levels in VASP, 4 runs (98 to 101 atoms): 231 to 363 s each on 16 vCPUs (AMD EPYC).", "r²SCAN optical spectrum in VASP, 4 runs (98 to 101 atoms): 778 to 1,272 s each on 16 vCPUs (AMD EPYC).", "melt and quench on the learned potential PET-MAD-S 1.6 (98 atoms): 4,975 s on 4 vCPUs (Intel Xeon)."]}